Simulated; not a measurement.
{"formula": "Y6O5F8", "space_group": "P2_1/c", "property": "Bader charges", "method": {"name": "r²SCAN, with Bader's analysis of the density", "program": "our DFT code", "known_error": "In our tests on over 100 crystals, our DFT code's and VASP's mean charges of an element differed by 0.01 e in the median, and by about 0.3 e at most, in perchlorates, where our DFT code's match a calculation with all the electrons."}, "notes": ["Sites are numbered by element in the order of the structure's list, and are given only where an element's atoms differ by 0.05 e or more.", "A Bader charge is not an oxidation state: in a salt it's usually smaller, and in an alloy it also counts how the atoms share the space.", "Our own script averages the atoms' charges, and gives any maximum of the density on a bond between two like atoms of a non-metal or metalloid to those atoms.", "The remaining notes are on the crystal's structure and ground state.", "The gap in r²SCAN is typically 20 to 30% too narrow, by our tests."], "structure": {"cell": {"a": 5.43, "b": 5.533, "c": 33.085, "beta": 90.2}, "sites": [["Y", "4e", 0.2021, 0.2266, 0.4173], ["Y", "4e", 0.2076, 0.2316, 0.0824], ["Y", "4e", 0.211, 0.7156, 0.6651], ["Y", "4e", 0.2107, 0.7485, 0.5], ["Y", "4e", 0.2116, 0.7417, 0.8357], ["Y", "4e", 0.2241, 0.2088, 0.2506], ["O", "4e", 0.0134, 0.0217, 0.542], ["O", "4e", 0.0116, 0.0223, 0.9581], ["O", "4e", 0.0311, 0.508, 0.1276], ["O", "4e", 0.0233, 0.5079, 0.3747], ["O", "4e", 0.0387, 0.0119, 0.7896], ["F", "4e", 0.047, 0.0121, 0.7085], ["F", "4e", 0.3865, 0.6657, 0.7502], ["F", "4e", 0.4072, 0.1259, 0.3142], ["F", "4e", 0.407, 0.1432, 0.1851], ["F", "4e", 0.4449, 0.6084, 0.8883], ["F", "4e", 0.4597, 0.6004, 0.614], ["F", "4e", 0.48, 0.0751, 0.0375], ["F", "4e", 0.4799, 0.0769, 0.4625]], "relaxed_in": "r²SCAN", "starting_structure": "a calculated one from the Materials Project"}, "values": {"mean_charges_e": {"Y": 2.31, "O": -1.43, "F": -0.84}, "charges_of_unlike_sites_e": {"Y1": 2.29, "Y2": 2.29, "Y3": 2.3, "Y4": 2.3, "Y5": 2.31, "Y6": 2.34}, "mean_basin_volumes_Å3": {"Y": 12.2, "O": 14.1, "F": 13.1}}, "ground_state": {"method": "r²SCAN", "program": "our DFT code", "energy_above_hull_meV_per_atom": 13, "magnetic_order": "none"}, "run_times": {"this_property": ["Our DFT code, r²SCAN single point with Bader charges (76 atoms, 48 k-points): 38 s on 16 vCPUs (AMD EPYC)."]}}